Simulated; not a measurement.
{"formula": "LiTlHg2S4", "space_group": "I-42m", "property": "spin–orbit splittings at the band edges", "method": {"name": "r²SCAN with spin–orbit coupling", "program": "dft", "known_error": "In our tests on 11 semiconductors with no atom heavier than tellurium, r²SCAN's split-off energies were typically 5% under the measured ones (in Carrier and Wei, arXiv:cond-mat/0403409), while its gaps are usually too narrow, and its spin splittings have had only one test against measurement (Sakano et al., arXiv:1205.3005)."}, "notes": ["The bands, and so the gap, were made self-consistent with spin–orbit coupling, with no atom moved.", "Coordinates of k are in the reciprocal axes of the conventional cell.", "The remaining notes are on the crystal's structure and ground state.", "Without spin–orbit coupling, a narrow gap in r²SCAN+rVV10 of a compound of Sb, Te, Hg or Tl can be too wide as well as too narrow."], "caution": "Some of these results are doubtful; see the notes after them.", "structure": {"cell": {"a": 5.802, "c": 11.61}, "sites": [["Li", "2a", 0, 0, 0], ["Tl", "2b", 0, 0, 0.5], ["Hg", "4d", 0, 0.5, 0.25], ["S", "8i", 0.24, 0.24, 0.1198]], "relaxed_in": "r²SCAN+rVV10", "starting_structure": "a calculated one from the Alexandria database"}, "values": {"r²SCAN_gap_without_the_coupling_eV": 0.77, "r²SCAN_gap_with_the_coupling_eV": 0.76, "valence_top_at": "near k = (0.01, 0, 0.01)", "conduction_bottom_at": "Γ", "valence_spin_splitting_meV": 7, "valence_spin_splitting_coefficient_α_eV_Å": 0.29, "conduction_spin_splitting_meV": 0, "conduction_spin_splitting_coefficient_α_eV_Å": "under 0.05"}, "ground_state": {"method": "r²SCAN+rVV10", "program": "dft", "energy_above_hull_meV_per_atom": 20, "magnetic_order": "none"}, "notes_on_the_results": {"notes": ["r²SCAN's gap with the coupling, 0.76 eV, is well under HSE06's with spin–orbit coupling, 1.32, which can make the spin splittings many times too large.", "Without the coupling, the valence edge at Γ has three levels within 112 meV. With it, the second pair of levels there lies 22 meV lower than the first, and the third 125 meV lower. The closest fit to one threefold level has a split-off energy of 31 meV. That doesn't count as a value, since unrelated levels can fit so small an energy by chance.", "Without the coupling, the conduction edge isn't a threefold level that lies clear of the other bands, so it gets no split-off energy.", "Spins at the valence edge: the band's two branches lie 7.0 meV apart. The edge lies 0.013 Å⁻¹ from Γ, where time reversal makes them meet, and 1.4 meV higher than the band there. Near Γ they part by 2αk, with a linear coefficient α of 0.29 eV Å across [0 0 1] and next to nothing along it. The two branches carry next to no spin.", "Spins at the conduction edge: the band's two branches lie within 1 meV of each other. Near Γ they have no splitting that is linear in k, or one with a coefficient under 0.05 eV Å. The fit gives about 0.008, which is too small to be resolved here."]}, "run_times": {"this_property": ["r²SCAN single point, 2 runs (8 atoms): 6 s (75 k-points) and 8 s (200 k-points) on 4 vCPUs (AMD EPYC).", "r²SCAN single point with band energies, 2 runs (8 atoms, 147 k-points): 7 s (bands at 3 k-points) and 13 s (bands at 70 k-points) on 4 vCPUs (AMD EPYC).", "r²SCAN+SOC single point with band energies (8 atoms, 75 k-points, with a search for the band edges over many further k-points): 23 s on 16 vCPUs (AMD EPYC).", "Together these used 8.4 vCPU-minutes."]}}